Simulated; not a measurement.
{"material": "amorphous Na₂Si₂O₅", "defect": "Fe in place of Si", "method": "These results are calculated by density functional theory, in the hybrid HSE06 unless a key names another functional. The film is modelled by 6 periodic cells, with no surface, which were chosen from 8 for a low energy, a wide gap and few dangling bonds. First the learned potential PET-MAD-S 1.6 quenched them from the melt at about 70 K/ps, with springs to keep hot anions from pairing. r²SCAN then aged each by keeping whichever of over 100 local disturbances lowered it, and r²SCAN+rVV10 relaxed it to zero stress. Plain r²SCAN then relaxed its atoms once more. Each site is a random Si atom of a cell. The film only relaxes about the defect, and isn't melted or annealed with it, so an impurity that was there during growth may be bonded otherwise. Our plane-wave PAW DFT code relaxed each charge at fixed volume and spin, first in r²SCAN (500 eV) from distorted starts and from the neighbouring charges' structures, and then in HSE06 (450 eV) from the best of those, at the k-point (¼, ¼, ¼), with Γ too for the band edges. Spin–orbit coupling and zero-point motion are left out. Charged cells have Kumagai and Oba's correction, and vertical levels that of Gake et al., both in our own code, with the film's dielectric constants from perturbation theory in r²SCAN, at Γ in one to three of its cells.", "known_error": "In our tests, mostly on vacancies, H and main-group guests in oxides and nitrides, a site's thermodynamic level in HSE06 moved by 0.05 eV in VASP at the same structures (root mean square), by 0.2 in a cell four times as large, and by 0.2 with 60% more starts, which moved a mean of six sites by 0.1. Most hardly moved, and a few by 1 eV or more. Those starts moved HSE06's vertical levels by 0.4 eV, and formation energies in both HSE06 and r²SCAN by 0.2, apart from two sites in Si₃N₄. Where we compared them, HSE06's gaps of such cells lay from about 1.5 eV under measured ones (SiO₂ and AlN) to about 1 over (Nb₂O₅), so whether a level near an edge is in a real film's gap isn't settled.", "check_against_measurements": "In HSE06, eleven vertical levels in amorphous oxides were 0.9 eV from measured absorption, photoemission and detrapping energies (root mean square), which misses our bar of 0.6, though an absorption also has the attraction that these leave out. The error in a change was 1.2 eV, against 2.1 for predicting none. HSE06's thermodynamic levels in two silicate glasses failed against redox potentials in melts: under 80% of pairs were in order, and changes were worse than predicting none. A melt compensates each charge and these cells don't, and the errors follow the defect's charge, by about 1 eV for each unit.", "warnings": ["Some of these results are doubtful; see the notes after them."], "definitions": "A level is the Fermi level at which two relaxed charges are equal in energy, whatever barrier lies between them. A vertical level keeps the atoms of its first charge, and has no attraction between electron and hole. Each method's edges are its own highest filled and lowest empty levels of the same cell with nothing added. They can be tail states, and they and the film's own traps can lie on the miscoordinated atoms that a fast quench leaves. U is the level at which a charge gains an electron less that at which it loses one. It is given only at sites where every carrier is on or beside the defect, and the spin on the Fe changes in both steps with no bond between anions made or broken, so its mean needn't be the difference of the mean levels. A carrier counts as spread if under about half of it lies in a sphere of 15 atoms' volume. So small a cell can't hold a shallow, hydrogen-like state. A state with no unpaired electron is spin-restricted. Each method has its own state of each charge, which is the lowest that it found, except that one with a spread carrier has to be 0.7 eV lower to count, and one with a carrier trapped elsewhere 0.5 eV. Charges that weren't tried can be lower, as the film itself can trap further carriers. A bond is any contact within 0.45 Å of the covalent radii's sum that no third atom bridges at over 80°. Formation energies have the Fermi level at the method's own valence edge, and exchange atoms with bcc Fe and Si. They leave out what the glass itself gained, where undoing the defect shows a gain. If the Fe held all the change, its formal valence would be the charge plus 4. An atom's spin or share is that in its Voronoi cell.", "charges_tried": ["+1", "0", "−1", "−2"], "charges_left_out_as_too_large_for_the_cell": ["−3"], "site": "6 of 6", "place_angstrom": [6.16, 10.21, 3.56], "bonds_of_the_Si_that_was_there_in_r2scan": "O at 1.59, O at 1.62, O at 1.62, O at 1.64 Å", "the_host_cells_atoms_by_number_of_bonds_in_r2scan": {"Na": {"4": 10, "5": 6, "6": 4, "7": 4}, "O": {"2": 9, "3": 25, "4": 18, "5": 8}, "Si": {"4": 23, "5": 1}}, "structure_before_relaxing_made_from_the_r2scan_host": {"lattice_angstrom": [[11.348, -0.307, -0.09], [-0.308, 11.655, -0.095], [-0.088, -0.098, 11.255]], "positions_angstrom": {"Na1": [5.57, 4.68, 9.68], "Na2": [7.85, 5.43, 4.3], "Na3": [7.6, 8.24, 2.28], "Na4": [-0.09, 1.99, 10.95], "Na5": [3.48, 1.35, 10.83], "Na6": [1.69, 10.52, 0.19], "Na7": [9.1, 1.71, 1.56], "Na8": [0.36, 10.14, 3.08], "Na9": [8.2, 6.5, 7.77], "Na10": [4.79, 6.48, 3.32], "Na11": [-0.23, 7.94, 10.41], "Na12": [2.74, 9.79, 8.53], "Na13": [10.66, 10.27, 9.08], "Na14": [9.07, 8.66, 5.22], "Na15": [9.98, 12.11, 6.57], "Na16": [3.97, 4.33, 1.19], "Na17": [3.36, 10.29, 3.01], "Na18": [3.92, 7.99, 0.26], "Na19": [5.5, 8.18, 5.78], "Na20": [11.99, -1.95, 6.08], "Na21": [8.83, 0.75, 9.14], "Na22": [7.77, 3.34, 7.32], "Na23": [0.62, 4.83, 0.83], "Na24": [2.15, 3.84, 6.48], "O25": [8.87, 10.54, 7.83], "O26": [5.19, 2.5, 3.84], "O27": [5.95, 4.71, 2.57], "O28": [5.07, 2.95, 10.97], "O29": [2.12, 0.04, 9.56], "O30": [11.23, 0.98, 8.73], "O31": [10.23, 2.76, 4.63], "O32": [2.82, 6.3, 1.59], "O33": [7.68, 3.18, 4.01], "O34": [9.6, 0.21, 11.15], "O35": [10.77, 9.63, 11.27], "O36": [0.53, 5.03, 5.19], "O37": [0.47, 8.76, 8.09], "O38": [9.96, 8.35, 2.97], "O39": [7.67, 4.93, 10.85], "O40": [6.2, 0.59, -0.07], "O41": [6.86, 2.37, 1.69], "O42": [3.74, 11.27, 6.67], "O43": [10.34, 5.89, 3.47], "O44": [4.27, 6.35, 7.23], "O45": [-0.06, 7.53, 5.83], "O46": [9.95, 3.51, 0.37], "O47": [5.67, 1.58, 6.33], "O48": [8.45, 1.64, 6.2], "O49": [7.66, 2.42, 10.42], "O50": [8.89, 6.55, 1.36], "O51": [5.57, 10.99, 4.85], "O52": [0.22, 7.05, 1.43], "O53": [3.15, 4.97, 9.19], "O54": [7.44, 8.53, 6.75], "O55": [10.67, 5.98, 8.05], "O56": [9.81, 10.95, 2.12], "O57": [1.48, 7.12, 3.74], "O58": [6.41, 4.94, 7.68], "O59": [5.51, 8.77, 3.42], "O60": [9.22, 4.86, 5.97], "O61": [10.12, 10.7, 4.75], "O62": [2.1, 8.89, 1.81], "O63": [3.61, 11.34, 0.9], "O64": [5.55, 9.67, 0.11], "O65": [6.26, 10.9, 7.41], "O66": [7.79, 10.04, 3.69], "O67": [1.98, 10.92, 4.68], "O68": [3.23, 7.68, 9.36], "O69": [6.99, 9.26, 9.25], "O70": [2.22, 2.58, 8.58], "O71": [5.92, 6.07, 5.24], "O72": [9.33, 3.9, 9.05], "O73": [8.18, 9.67, 0.47], "O74": [0.59, 4.52, 9.58], "O75": [4.49, 3.96, 6.04], "O76": [8.77, 0.87, 3.65], "O77": [5.86, 11.16, 2.28], "O78": [6.86, 7.49, -0.03], "O79": [1.77, 6.45, 7.46], "O80": [9.07, 7.01, 9.96], "O81": [11.11, 3.47, 7.12], "O82": [2.13, 3.28, 11.17], "O83": [3.22, 1.78, 5.42], "O84": [1.57, 0.5, 6.99], "Si85": [7.49, 9.78, 7.74], "Si86": [8.24, 6.57, -0.16], "Si87": [4.7, 2.49, 5.38], "Si88": [1.43, 1.08, 8.56], "Si89": [2.77, 0.26, 5.9], "Si90": [8.71, 2.09, 4.72], "Si91": [10.49, 3.98, 5.67], "Si92": [9.11, 11.03, 3.58], "Si93": [5.32, 11.6, 6.33], "Si94": [6.89, 9.0, 10.8], "Si95": [6.39, 3.26, 2.99], "Si96": [10.19, 6.98, 2.23], "Si97": [0.39, 7.32, 7.44], "Si98": [0.25, 6.5, 4.58], "Si99": [9.6, 10.57, 0.52], "Si100": [1.76, 7.37, 2.1], "Si101": [6.42, 2.2, 0.11], "Si102": [5.39, 5.33, 6.54], "Si103": [3.13, 6.45, 8.39], "Si104": [8.71, 3.69, 10.58], "Si105": [10.74, 4.39, 8.41], "Si106": [5.17, 11.13, 0.79], "Si107": [2.08, 3.81, 9.68], "Fe108": [6.16, 10.21, 3.56]}}, "gap_in_hse06_ev": 5.13, "gap_in_r2scan_ev": 4.03, "levels": [{"charges": "+1/0", "above_valence_edge_in_hse06_ev": 1.03, "below_conduction_edge_in_hse06_ev": 4.1, "above_valence_edge_in_r2scan_ev": 0.31, "notes_on_hse06": ["Here a carrier lies mainly on the film's atoms beyond the defect's first neighbours at charge +1, in a trap that the film has anyway or that the defect made."]}, {"charges": "0/−1", "above_valence_edge_in_hse06_ev": 1.27, "below_conduction_edge_in_hse06_ev": 3.86, "above_valence_edge_in_r2scan_ev": 0.9}, {"charges": "−1/−2", "above_valence_edge_in_hse06_ev": 4.67, "below_conduction_edge_in_hse06_ev": 0.46, "above_valence_edge_in_r2scan_ev": 4.07}], "vertical_levels": [{"from_charge": "0", "to_charge": "−1", "above_valence_edge_in_hse06_ev": 2.92, "below_conduction_edge_in_hse06_ev": 2.21}, {"from_charge": "−1", "to_charge": "0", "above_valence_edge_in_hse06_ev": 0.0, "below_conduction_edge_in_hse06_ev": 5.13, "notes_on_hse06": ["Here it lies within the valence band."]}, {"from_charge": "−1", "to_charge": "−2", "above_valence_edge_in_hse06_ev": 6.24, "below_conduction_edge_in_hse06_ev": -1.11, "notes_on_hse06": ["Here it lies within the conduction band."]}, {"from_charge": "−2", "to_charge": "−1", "above_valence_edge_in_hse06_ev": 2.98, "below_conduction_edge_in_hse06_ev": 2.15}], "u_by_charge_in_hse06_ev": {"−1": 3.4}, "states_in_hse06": [{"charge": "+1", "unpaired_electrons": 5, "carriers": "some trapped elsewhere in the film", "lowest_of_the_charges_tried_at_fermi_levels": "below 1.03 eV", "formation_energy_in_r2scan_ev": 5.61, "correction_included_in_hse06_ev": 0.31, "bonds_of_the_added_Fe": "O at 1.67, O at 1.76, O at 1.79, O at 1.84 Å", "shortest_new_or_shortened_unbridged_contacts_between_the_films_cations": ["Na3–Na18 at 3.46 Å"], "atoms_with_most_spin": [{"atom": "Fe108", "spin": 3.36}, {"atom": "O34", "spin": 0.63, "from_the_added_atom_angstrom": 5.1, "bonds": "Si at 1.72, Na at 2.26, Na at 2.33, Na at 2.48, Na at 2.74 Å"}, {"atom": "O35", "spin": 0.37, "from_the_added_atom_angstrom": 6.0, "bonds": "Si at 1.64, Na at 2.18, Na at 2.23, Na at 2.42 Å"}, {"atom": "O59", "spin": 0.21, "from_the_added_atom_angstrom": 1.7, "bonds": "Fe at 1.67, Na at 2.23, Na at 2.48, Na at 2.77 Å"}], "other_minima": [{"uncorrected_energy_over_this_in_hse06_ev": 0.0, "unpaired_electrons": 3}, {"uncorrected_energy_over_this_in_hse06_ev": 0.23, "unpaired_electrons": 5}, {"uncorrected_energy_over_this_in_hse06_ev": 0.23, "unpaired_electrons": 3}], "unpaired_electrons_tried_in_either_method": [1, 3, 5], "starts": {"HSE06": 8, "r²SCAN": 20}, "largest_force_ev_per_angstrom": 0.029, "relaxed_positions_of_atoms_that_moved_over_0.15_angstrom": {"Na1": [5.61, 4.97, 9.89], "Na2": [7.54, 5.54, 4.53], "Na3": [6.46, 6.8, 2.0], "Na4": [-0.06, 1.7, 11.03], "Na6": [1.84, 10.62, 0.04], "Na8": [0.34, 10.57, 3.19], "Na10": [4.16, 6.13, 3.67], "Na11": [0.05, 8.2, 10.75], "Na12": [2.92, 9.76, 8.45], "Na13": [10.51, 10.22, 9.05], "Na14": [9.08, 8.66, 5.38], "Na15": [9.94, 12.28, 6.57], "Na16": [3.8, 4.18, 1.2], "Na17": [3.27, 9.99, 2.93], "Na18": [3.93, 7.97, -0.05], "Na19": [5.41, 7.89, 6.59], "Na20": [11.99, -1.79, 6.25], "Na22": [7.31, 3.1, 7.76], "Na23": [0.51, 4.65, 1.01], "Na24": [2.15, 3.57, 6.46], "O25": [8.85, 10.58, 7.62], "O26": [5.16, 2.45, 3.56], "O29": [2.31, 0.05, 9.45], "O31": [10.12, 3.06, 4.56], "O32": [2.64, 6.03, 1.87], "O34": [9.53, -0.11, 11.17], "O35": [10.92, 10.19, 11.24], "O36": [0.33, 5.45, 4.87], "O37": [0.62, 8.82, 8.42], "O38": [10.23, 8.89, 1.8], "O39": [7.87, 4.97, 10.91], "O41": [6.99, 2.54, 1.58], "O43": [10.19, 7.14, 3.74], "O44": [3.77, 5.19, 7.12], "O45": [0.15, 7.84, 6.05], "O46": [9.97, 3.29, 0.29], "O47": [5.87, 0.83, 5.56], "O48": [8.5, 2.06, 6.36], "O49": [7.64, 2.47, 10.27], "O50": [8.75, 6.64, 1.58], "O51": [5.23, 9.86, 5.01], "O52": [0.09, 6.85, 1.61], "O53": [3.03, 5.03, 9.58], "O54": [7.54, 8.34, 6.9], "O56": [9.65, 11.21, 2.24], "O57": [1.46, 7.58, 3.71], "O58": [6.33, 5.06, 7.81], "O59": [5.25, 8.5, 2.77], "O60": [9.21, 5.28, 5.85], "O62": [2.07, 8.6, 1.27], "O64": [5.57, 9.68, -0.05], "O65": [6.18, 10.62, 7.35], "O66": [7.86, 9.97, 3.89], "O68": [3.95, 7.42, 8.81], "O69": [7.26, 9.35, 9.31], "O71": [5.54, 5.98, 5.39], "O73": [8.14, 9.56, 0.61], "O75": [5.31, 3.37, 6.08], "O76": [8.7, 0.95, 3.95], "O77": [5.99, 11.03, 2.2], "O78": [6.92, 7.42, -0.19], "O79": [1.75, 6.49, 7.65], "O80": [9.4, 7.13, 10.3], "O81": [11.13, 3.78, 6.94], "O82": [1.97, 3.13, 11.22], "O83": [3.4, 1.72, 5.37], "O84": [1.63, 0.64, 6.92], "Si86": [8.39, 6.62, -0.07], "Si87": [4.97, 2.12, 5.13], "Si90": [8.66, 2.32, 4.83], "Si91": [10.42, 4.34, 5.53], "Si92": [9.03, 11.11, 3.76], "Si93": [5.24, 11.03, 6.12], "Si96": [10.12, 7.34, 2.11], "Si97": [0.46, 7.45, 7.65], "Si98": [0.22, 7.04, 4.63], "Si99": [9.62, 10.29, 0.85], "Si102": [5.33, 4.96, 6.59], "Si103": [3.18, 6.13, 8.33], "Fe108": [6.15, 9.76, 3.41]}}, {"charge": "0", "unpaired_electrons": 4, "carriers": "on or beside the defect", "lowest_of_the_charges_tried_at_fermi_levels": "above 1.03 eV and below 1.27 eV", "formation_energy_in_r2scan_ev": 5.92, "bonds_of_the_added_Fe": "O at 1.65, O at 1.77, O at 1.80, O at 1.81 Å", "atoms_with_most_spin": [{"atom": "Fe108", "spin": 3.43}, {"atom": "O66", "spin": 0.16, "from_the_added_atom_angstrom": 1.8, "bonds": "Si at 1.64, Fe at 1.80, Na at 2.22, Na at 2.32 Å"}, {"atom": "O51", "spin": 0.15, "from_the_added_atom_angstrom": 1.8, "bonds": "Si at 1.61, Fe at 1.81, Na at 2.64 Å"}, {"atom": "O77", "spin": 0.14, "from_the_added_atom_angstrom": 1.8, "bonds": "Si at 1.63, Fe at 1.77, Na at 2.51 Å"}], "other_minima": [{"uncorrected_energy_over_this_in_hse06_ev": 0.12, "unpaired_electrons": 4}], "unpaired_electrons_tried_in_either_method": [0, 2, 4], "starts": {"HSE06": 2, "r²SCAN": 25}, "largest_force_ev_per_angstrom": 0.016, "relaxed_positions_of_atoms_that_moved_over_0.15_angstrom": {"Na3": [7.82, 8.28, 2.31], "Na10": [4.7, 6.32, 3.32], "Na17": [3.33, 10.62, 2.95], "O32": [2.96, 6.39, 1.61], "O33": [7.75, 3.15, 3.88], "O38": [10.09, 8.27, 3.02], "O42": [3.61, 11.35, 6.89], "O43": [10.48, 5.8, 3.41], "O51": [5.3, 10.75, 5.06], "O59": [5.69, 8.68, 3.28], "O63": [3.55, 11.34, 0.67], "O65": [6.16, 10.85, 7.55], "O66": [7.96, 9.96, 3.75], "O77": [5.64, 11.21, 2.19], "O84": [1.47, 0.61, 6.98], "Si93": [5.2, 11.52, 6.47], "Si106": [5.11, 11.14, 0.66]}}, {"charge": "−1", "unpaired_electrons": 5, "carriers": "on or beside the defect", "lowest_of_the_charges_tried_at_fermi_levels": "above 1.27 eV and below 4.67 eV", "formation_energy_in_r2scan_ev": 6.82, "correction_included_in_hse06_ev": 0.18, "bonds_of_the_added_Fe": "O at 1.80, O at 1.86, O at 1.88, O at 1.89 Å", "atoms_with_most_spin": [{"atom": "Fe108", "spin": 4.14}, {"atom": "O59", "spin": 0.38, "from_the_added_atom_angstrom": 1.8, "bonds": "Fe at 1.80, Na at 2.27, Na at 2.34, Na at 2.37, Na at 2.53 Å"}, {"atom": "O77", "spin": 0.14, "from_the_added_atom_angstrom": 1.9, "bonds": "Si at 1.61, Fe at 1.88, Na at 2.48 Å"}, {"atom": "O66", "spin": 0.14, "from_the_added_atom_angstrom": 1.9, "bonds": "Si at 1.61, Fe at 1.86, Na at 2.25, Na at 2.38 Å"}], "other_minima": [{"uncorrected_energy_over_this_in_hse06_ev": 0.07, "unpaired_electrons": 5}], "unpaired_electrons_tried_in_either_method": [1, 3, 5], "starts": {"HSE06": 3, "r²SCAN": 27}, "largest_force_ev_per_angstrom": 0.021, "relaxed_positions_of_atoms_that_moved_over_0.15_angstrom": {"Na5": [3.42, 1.38, 10.51], "Na6": [1.57, 10.56, 0.31], "Na7": [9.04, 1.64, 1.43], "Na8": [0.4, 10.12, 3.25], "Na12": [2.98, 10.05, 8.98], "Na15": [9.84, 12.15, 6.51], "Na17": [3.39, 9.94, 3.41], "Na19": [5.56, 8.19, 5.62], "Na20": [11.92, -1.88, 6.22], "O26": [5.33, 2.4, 3.94], "O27": [5.81, 4.59, 2.51], "O29": [1.76, 0.19, 9.56], "O30": [11.0, 1.2, 8.63], "O33": [7.79, 3.24, 3.81], "O42": [3.58, 11.36, 6.97], "O47": [5.67, 1.43, 6.42], "O48": [8.42, 1.75, 6.02], "O51": [5.21, 10.69, 5.09], "O56": [9.97, 10.94, 2.09], "O59": [5.49, 8.53, 3.28], "O63": [3.59, 11.03, -0.12], "O64": [5.7, 9.57, 0.11], "O65": [6.15, 10.79, 7.57], "O66": [7.87, 10.12, 3.57], "O67": [1.97, 10.85, 4.86], "O69": [7.17, 9.13, 9.27], "O70": [2.1, 2.68, 8.58], "O76": [8.92, 0.94, 3.52], "O77": [5.09, 11.19, 2.11], "O80": [9.18, 6.83, 10.06], "O84": [1.43, 0.67, 6.96], "Si86": [8.3, 6.47, -0.07], "Si87": [4.77, 2.37, 5.45], "Si88": [1.19, 1.23, 8.51], "Si90": [8.79, 2.17, 4.57], "Si93": [5.17, 11.46, 6.48], "Si94": [7.01, 8.9, 10.82], "Si106": [5.03, 11.03, 0.51], "Fe108": [6.02, 10.24, 3.44]}}, {"charge": "−2", "unpaired_electrons": 4, "carriers": "on or beside the defect", "lowest_of_the_charges_tried_at_fermi_levels": "above 4.67 eV", "formation_energy_in_r2scan_ev": 10.89, "correction_included_in_hse06_ev": 0.84, "bonds_of_the_added_Fe": "O at 1.89, O at 1.91, O at 2.05, O at 2.09 Å", "atoms_with_most_spin": [{"atom": "Fe108", "spin": 3.63}, {"atom": "O59", "spin": 0.17, "from_the_added_atom_angstrom": 1.9, "bonds": "Fe at 1.89, Na at 2.25, Na at 2.32, Na at 2.33, Na at 2.37, Na at 2.56 Å"}], "unpaired_electrons_tried_in_either_method": [0, 2, 4], "starts": {"HSE06": 2, "r²SCAN": 21}, "largest_force_ev_per_angstrom": 0.042, "relaxed_positions_of_atoms_that_moved_over_0.15_angstrom": {"Na1": [5.57, 4.99, 9.86], "Na3": [7.66, 8.37, 2.37], "Na4": [-0.03, 1.81, 10.94], "Na5": [3.48, 1.37, 10.23], "Na7": [9.05, 1.58, 1.41], "Na8": [0.38, 10.31, 3.16], "Na10": [4.67, 6.22, 3.32], "Na12": [4.11, 9.6, 8.89], "Na13": [10.54, 10.42, 9.14], "Na14": [9.1, 8.82, 5.1], "Na15": [9.67, 12.22, 6.46], "Na16": [3.85, 4.23, 1.04], "Na17": [3.3, 9.5, 3.76], "Na18": [4.37, 8.05, 0.89], "Na19": [5.89, 8.16, 5.27], "Na20": [11.82, -1.76, 6.28], "Na21": [8.66, 0.69, 9.15], "Na22": [7.76, 3.49, 7.38], "Na24": [2.39, 3.74, 6.41], "O25": [8.71, 10.61, 7.71], "O26": [5.47, 2.13, 3.86], "O27": [5.59, 4.41, 2.49], "O28": [5.07, 2.92, 10.79], "O29": [1.54, 0.39, 9.71], "O30": [10.89, 1.26, 8.49], "O31": [10.29, 3.0, 4.54], "O33": [7.77, 3.34, 3.69], "O34": [9.61, 0.07, 11.03], "O36": [0.65, 5.15, 5.32], "O37": [0.17, 8.91, 8.22], "O39": [7.71, 4.82, 11.08], "O40": [6.32, 0.57, -0.38], "O41": [6.84, 2.29, 1.51], "O42": [3.57, 11.19, 6.98], "O43": [10.5, 6.02, 3.63], "O44": [3.83, 5.64, 7.0], "O45": [0.18, 7.67, 5.91], "O46": [9.98, 3.36, 0.3], "O47": [5.8, 1.03, 6.28], "O48": [8.38, 2.0, 6.01], "O50": [8.91, 6.47, 1.63], "O51": [5.09, 10.27, 5.05], "O53": [3.06, 5.0, 9.39], "O54": [7.61, 8.39, 6.65], "O57": [1.65, 7.17, 3.77], "O58": [6.32, 5.07, 7.78], "O59": [5.42, 8.3, 2.96], "O60": [9.23, 5.03, 5.92], "O61": [10.12, 10.86, 4.71], "O63": [3.71, 11.0, -0.6], "O64": [5.78, 9.61, -0.15], "O65": [6.03, 10.41, 7.56], "O67": [1.89, 10.81, 4.9], "O68": [4.13, 7.38, 9.14], "O69": [7.38, 8.89, 9.19], "O70": [2.03, 2.74, 8.54], "O71": [5.8, 5.94, 5.26], "O72": [9.26, 4.06, 9.05], "O73": [8.34, 9.53, 0.46], "O74": [0.5, 4.66, 9.62], "O75": [4.94, 3.54, 6.06], "O76": [8.87, 1.04, 3.57], "O77": [4.96, 11.26, 1.78], "O78": [7.0, 7.38, 0.03], "O79": [1.81, 6.83, 7.87], "O80": [9.3, 6.74, 10.26], "O83": [3.39, 1.58, 5.45], "O84": [1.48, 0.67, 7.01], "Si85": [7.51, 9.59, 7.69], "Si86": [8.35, 6.43, 0.07], "Si87": [4.96, 2.09, 5.38], "Si88": [1.09, 1.3, 8.5], "Si89": [2.73, 0.18, 6.07], "Si90": [8.76, 2.33, 4.54], "Si91": [10.51, 4.14, 5.67], "Si93": [5.13, 11.1, 6.39], "Si94": [7.1, 8.83, 10.75], "Si95": [6.35, 3.1, 2.86], "Si96": [10.26, 7.03, 2.35], "Si97": [0.38, 7.51, 7.56], "Si98": [0.44, 6.62, 4.68], "Si101": [6.41, 2.16, -0.07], "Si102": [5.34, 5.12, 6.53], "Si103": [3.27, 6.32, 8.38], "Si106": [5.05, 11.06, 0.22], "Si107": [1.94, 3.88, 9.73], "Fe108": [5.8, 10.15, 3.09]}}], "notes_on_the_results": {"warnings": ["HSE06 often shares a hole between two O in silica, as at five of our six sites of Al there, where spin resonance finds it on one."]}}